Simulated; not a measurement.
{"formula": "Tl4PbTe3", "space_group": "I4/mcm", "property": "an insulator's quasiparticle gap, as photoemission measures it", "method": {"name": "G₀W₀, starting from the crystal as relaxed in r²SCAN+rVV10", "program": "dft", "settings": {"start": "r²SCAN"}, "as_run": ["G₀W₀ from r²SCAN, by the DFT code, on the structure that r²SCAN+rVV10 relaxed in the DFT code, with the screening's full dependence on frequency and without spin–orbit coupling or phonons."], "by_quantity": ["band gap, least direct gap: G₀W₀ from r²SCAN"], "in_general": "One step of many-body perturbation theory corrects a starting functional's band edges for screened exchange and correlation. Excitons, phonons and spin–orbit coupling, which usually lower absorption edges, are left out. Started from r²SCAN it averaged 0.1 eV above 24 simple solids' measured gaps, and started from HSE06 0.3, scattering by 0.2. From r²SCAN, shallow filled d levels left gaps too narrow, by 1.4 eV in CuCl and 0.5 in ZnO, probably partly because our basis is incomplete. The DFT code calculates the quasiparticle levels. Our own scripts extrapolate them in plane waves and k-points, interpolate the corrections onto the crystal's denser bands, and for heavy atoms may estimate spin–orbit coupling from its effect in r²SCAN."}, "notes": ["G₀W₀ from r²SCAN, by the DFT code, on the structure that r²SCAN+rVV10 relaxed in the DFT code, with the screening's full dependence on frequency and without spin–orbit coupling or phonons."], "caution": "Some of these results are doubtful; see the notes after them.", "structure": {"cell": {"a": 8.87, "c": 13.137}, "sites": [["Tl", "16l", 0.146, 0.646, 0.1605], ["Pb", "4c", 0, 0, 0], ["Te", "4a", 0, 0, 0.25], ["Te", "8h", 0.3356, 0.8356, 0]], "relaxed_in": "r²SCAN+rVV10", "starting_structure": "a measured one from the Crystallography Open Database"}, "values": {"band_gap_by_G₀W₀_from_r²SCAN_in_eV": 0.62, "least_direct_gap_by_G₀W₀_from_r²SCAN_in_eV": 0.62, "excess_of_the_least_direct_gap_over_the_band_gap_by_G₀W₀_from_r²SCAN_in_eV": 0}, "notes_on_the_results": {"notes": ["Band gap by G₀W₀: 0.62 eV, direct, at Γ.", "In r²SCAN without rVV10, G₀W₀'s two edge states lie 0.39 eV apart. With bare exact exchange in place of r²SCAN's exchange and correlation they would lie 3.9 eV apart, so screening takes back 3.3 eV. The quasiparticles' weights Z are 0.77 at the top and 0.79 at the bottom.", "Convergence: 27 k-points, with the screening and the empty bands cut off at 100 eV, give an unconverged 0.44 eV. Extrapolating the mesh, from 16 and 27 points, changes that by +0.01 eV. Extrapolating the basis, by runs with harder PAW files and cutoffs of up to 260 eV on a coarser mesh, and by a remainder that is fitted to higher cutoffs in small cells, changes it by +0.16 eV. The numerical error is about ±0.06 eV, mostly from the basis.", "Spin–orbit coupling on Pb, Te and Tl can narrow the gap by tenths of an eV or more where their p or d states form a band edge, above all a degenerate one. It leaves r²SCAN with a least direct gap of 0.09 eV, too narrow to rule out an inversion of the bands, so its effect isn't estimated."], "on_the_method": {"caveats": ["Spin–orbit coupling on Pb, Te and Tl can narrow the gap by tenths of an eV or more where their p or d states form a band edge, above all a degenerate one. It leaves r²SCAN with a least direct gap of 0.09 eV, too narrow to rule out an inversion of the bands, so its effect isn't estimated.", "The numerical error is about ±0.06 eV, mostly from the basis."], "uncertainty_of_the_calculation": {"band gap": "0.06 eV"}}}, "run_times": {"this_calculation": ["G₀W₀@r²SCAN quasiparticle energies with their ground state, 2 runs (16 atoms): 22 s (16 k-points, 1,287 bands, 100 eV screening cutoff) and 40 s (1 k-point, 2,641 bands, 165 eV screening cutoff) on 16 vCPUs (AMD EPYC).", "G₀W₀@r²SCAN quasiparticle energies with their ground state, 2 runs (16 atoms): 54 s (3×3×3 k-mesh, 1,287 bands, 100 eV screening cutoff) and 5.1 min (1 k-point, 5,073 bands, 260 eV screening cutoff) on 60 vCPUs (Intel Xeon).", "G₀W₀@r²SCAN quasiparticle energies with their ground state, 2 runs (16 atoms, 1 k-point): 20 s (1,287 bands, 100 eV screening cutoff) and 40 s (1,416 bands, 105 eV screening cutoff) on 4 vCPUs (Intel Xeon).", "r²SCAN+rVV10 single point with band energies (16 atoms, 75 k-points, bands at 7 k-points): 7 s on 16 vCPUs (AMD EPYC).", "r²SCAN single point, 2 runs (16 atoms): 7 s (16 k-points) and 11 s (75 k-points) on 4 vCPUs (AMD EPYC).", "r²SCAN single point with band energies (16 atoms, 75 k-points, bands at 34 k-points): 10 s on 16 vCPUs (AMD EPYC).", "r²SCAN single point with band energies, 3 runs (16 atoms): from 11 s (3×3×3 k-mesh, bands at 7 k-points) to 20 s (75 k-points, bands at 3 k-points) on 4 vCPUs, summing to 43 s.", "r²SCAN+SOC single point with band energies, 2 runs (16 atoms, 3×3×3 k-mesh): 16 s (bands at 7 k-points) and 24 s (with a search for the band edges over many further k-points) on 16 vCPUs (AMD EPYC).", "Together these used 6.7 vCPU-hours."]}}